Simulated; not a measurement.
{"formula": "NbN", "space_group": "P6_3/mmc", "property": "plasma frequency and Fermi velocity", "method": {"name": "r²SCAN", "program": "The DFT code and BoltzTraP2 26.3.1", "known_error": "In our tests on 28 metals, its plasma frequencies missed the measured ones by 13% in the median and were mostly too high, most of all in the magnets Fe and FeSn, at 1.7 and 2.6 times the measured."}, "notes": ["BoltzTraP2 interpolated the bands from 2979 irreducible k-points. The sums over the Fermi surface are at 300 K, without spin–orbit coupling. The plasma frequency is Drude's, unscreened. All electrons are taken to have one mean free path λ, which isn't calculated. Correlations that make electrons heavier are left out."], "caution": "The crystal's structure or ground state is in some doubt; see the notes after the results.", "values": {"plasma_frequency_eV": 5.43, "rms_fermi_velocity_1e5_m_per_s": 4.21, "resistivity_times_mean_free_path_1e-16_ohm_m2": 7.6, "lowest_plasma_frequency_eV": 5.31, "highest_plasma_frequency_eV": 5.66, "resistivity_times_mean_free_path_along_best_axis_1e-16_ohm_m2": 6.72, "resistivity_times_mean_free_path_along_worst_axis_1e-16_ohm_m2": 8.13}, "measured": ["Measured on NbN (Fm-3m): plasma energy 7.17 eV (film, 295 K, Drude-Lorentz fit to published optical spectra).", "Measured on NbN (Fm-3m): plasma energy 10.6 eV (film, ellipsometry).", "Measured on NbN (Fm-3m): plasma energy 8.89 eV (film, Drude-Lorentz fit to a published dielectric function)."], "structure": {"cell": {"a": 3.047, "c": 10.811}, "sites": [["Nb", "4f", "1/3", "2/3", 0.6203], ["N", "2a", 0, 0, 0], ["N", "2c", "1/3", "2/3", 0.25]], "relaxed_in": "r²SCAN", "starting_structure": "a calculated one from the Materials Project"}, "ground_state": {"method": "r²SCAN", "program": "dft", "energy_above_hull_meV_per_atom": 246, "magnetic_order": "none"}, "notes_on_the_results": {"notes": ["The plasma frequency is 5.31 eV in the ab plane and 5.66 along c, with a root mean square of 5.43. On their own k-mesh, these sums have 0.69 states per eV and atom at the Fermi level.", "The resistivity times λ is 8.13 × 10⁻¹⁶ Ω m² in the ab plane and 6.72 along c, with a harmonic mean of 7.60.", "The remaining notes are on the crystal's structure and ground state.", "The crystal lies 246 meV per atom above another structure of this formula, one built by analogy with a form of TaN, in space group P-62m.", "Another structure of this formula, one from the Materials Project in space group P-6m2, lies 240 meV per atom below the crystal."]}, "run_times": {"this_property": ["r²SCAN single point with band energies, 2 runs (8 atoms, 676 k-points): 11 s (bands at 208 k-points) and 18 s (bands at 81 k-points) on 4 vCPUs.", "r²SCAN single point with band energies, 8 runs (8 atoms, 676 k-points): from 7 s (bands at 320 k-points) to 13 s (bands at 1,490 k-points) on 16 vCPUs (AMD EPYC), summing to 76 s.", "BoltzTraP2, band interpolation and Boltzmann transport, 5 runs (8 atoms): from 7 s (8 bands, 81 irreducible k-points) to 81 s (9 bands, 2,979 irreducible k-points) on 4 vCPUs (AMD EPYC), summing to 2.2 min.", "Together these used 31 vCPU-minutes."]}}